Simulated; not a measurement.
{"formula": "LiIrPt2", "space_group": "Cmmm", "property": "band gap", "method": {"name": "HSE06, without phonons or spin–orbit coupling", "program": "dft", "known_error": "In our tests HSE06 closed several narrow gaps, of up to 0.3 eV, and an optical one of 0.75 eV. A zero can also be false where the real crystal has a lower symmetry."}, "values": {"band_gap_eV": 0.0, "band_gap_with_spin_orbit_eV": null}, "structure": {"cell": {"a": 5.433, "b": 7.651, "c": 2.703}, "sites": [["Li", "2a", 0, 0, 0], ["Ir", "2b", 0.5, 0, 0], ["Pt", "4f", 0.25, 0.25, 0.5]], "relaxed_in": "r²SCAN", "starting_structure": "a calculated one from the Alexandria database"}, "ground_state": {"method": "r²SCAN", "program": "dft", "energy_above_hull_meV_per_atom": 0, "band_gap_eV": 0.0, "band_gap_with_spin_orbit_eV": 0.0, "magnetic_order": "none"}, "notes_on_the_results": {"notes": ["HSE06 with spin–orbit coupling wasn't run, since so plain a metal would have no gap with it either."]}, "run_times": {"this_property": ["HSE06 single point with band energies (4 atoms, 250 k-points, bands at 12 k-points): 10 s on 16 vCPUs (Intel Xeon)."]}}